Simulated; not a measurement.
{"formula": "Mn2Ti3Sb(PO4)6", "space_group": "R3", "property": "band gap", "method": {"name": "HSE06, without phonons or spin–orbit coupling, but for the values that name the coupling", "program": "dft", "known_error": "In our tests on 44 magnetic insulators of 3d metals, HSE06 missed the measured gap, mostly an edge of absorption, by 0.7 eV on average, and was usually too wide."}, "notes": ["The least direct gap is taken within one spin.", "HSE06 can hold up moments and open a false gap in a compound that is really a metal, as many with one d electron or a mixed valence are.", "That is with the moments along c, and is only an estimate, since a magnet's band edges may be other states in the two methods.", "Coordinates of k are in the reciprocal axes of the conventional cell.", "The remaining notes are on the crystal's structure and ground state.", "r²SCAN+U can choose the wrong magnetic order, or give one to a crystal that really has none."], "caution": "The crystal's structure or ground state is in some doubt; see the notes after the results.", "values": {"band_gap_eV": 1.91, "gap_type": "between opposite spins", "valence_top_at": "zone-boundary point k = (0, 0, 1.5)", "conduction_bottom_at": "Γ", "least_direct_gap_eV": 1.93, "least_direct_gap_at": "zone-boundary point k = (0, 0, 1.5)", "band_gap_with_spin_orbit_eV": 1.91, "sizes_of_the_largest_moments_within_atomic_spheres_μB": {"Mn": 4.41, "Ti": 0.71}}, "structure": {"cell": {"a": 8.733, "c": 20.617}, "sites": [["Mn", "3a", 0, 0, 0.0018], ["Mn", "3a", 0, 0, 0.503], ["Ti", "3a", 0, 0, 0.1448], ["Ti", "3a", 0, 0, 0.3512], ["Ti", "3a", 0, 0, 0.6561], ["Sb", "3a", 0, 0, 0.849], ["P", "9b", -0.0055, 0.3094, 0.756], ["P", "9b", 0.0061, 0.7043, 0.2499], ["O", "9b", -0.0181, 0.1737, 0.7042], ["O", "9b", -0.0097, 0.1616, 0.4167], ["O", "9b", 0.0198, 0.8312, 0.925], ["O", "9b", 0.0123, 0.8183, 0.3076], ["O", "9b", 0.09, 0.4058, 0.4911], ["O", "9b", 0.118, 0.6543, 0.8537], ["O", "9b", 0.1679, 0.4814, 0.7424], ["O", "9b", 0.1681, 0.6768, 0.2529]], "relaxed_in": "r²SCAN+U (U = 1.7 eV on Mn and 1.4 eV on Ti)", "starting_structure": "a calculated one from the Materials Project"}, "ground_state": {"method": "r²SCAN+U", "program": "dft", "energy_above_hull_meV_per_atom": 46, "band_gap_eV": 1.03, "band_gap_with_spin_orbit_eV": 1.03, "magnetic_order": "ferrimagnetic", "kind_of_order_is_decided_in_this_method": false}, "notes_on_the_results": {"notes": ["The valence top is in the majority spin, and the conduction bottom in the other.", "Spin–orbit coupling doesn't change the gap in r²SCAN+U on this structure, and so is taken not to change HSE06's.", "The remaining notes are on the crystal's structure and ground state.", "The crystal's relaxation moved far from the starting structure.", "The magnetic order is undecided, since the lowest states are too close to rank with confidence."]}, "run_times": {"this_property": ["HSE06 single point with band energies (36 atoms, 16 k-points, bands at 2 k-points, spin-polarised): 2.0 min on 16 vCPUs (AMD EPYC)."]}}